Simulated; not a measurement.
{"formula": "SrPtAs2", "space_group": "Cmcm", "property": "optical response and colour of a metal", "method": {"name": "r²SCAN", "program": "dft", "known_error": "In our tests on 21 metals, its reflectance near 633 nm missed the measured one by 4 percentage points in the median, but by 19 to 28 in copper, TiN and AuAl₂, and in an earlier test by 38 in VN."}, "notes": ["The spectrum is that of independent particles, without local fields or spin–orbit coupling. The free electrons' damping isn't calculated, but taken as 0.1 eV. The transitions between bands are smeared by 0.1 eV, and their lifetimes, which would smooth peaks and dips, are left out.", "A reflectance is a flat surface's at normal incidence, and the colour is that of its mirror reflection in daylight. They and ε are means over polarisations. The film is free-standing and has that mean ε, and the sunlight is AM1.5G. The sphere is far smaller than the wavelength, and a value for a range is a mean over photon energy.", "The lowest plasmon is taken as the first energy at which ε₁ rises through zero with an ε₂ under 2, or under 5 if that zero is sharp. The strongest peak of energy loss can lie far higher. Over 8 eV ε₁ often grazes zero, so the plasmon can be many eV wide, and another zero could have counted. Its energy hasn't been tested against measurement."], "structure": {"cell": {"a": 4.503, "b": 16.788, "c": 4.677}, "sites": [["Sr", "4c", 0, 0.1055, 0.25], ["Pt", "4c", 0, 0.3151, 0.25], ["As", "4c", 0, 0.4646, 0.25], ["As", "4c", 0, 0.7461, 0.25]], "relaxed_in": "r²SCAN", "starting_structure": "a calculated one from the Alexandria database"}, "values": {"unscreened_plasma_energy_of_free_electrons_eV": 4.47, "least_unscreened_plasma_energy_over_polarisations_eV": 2.69, "polarisation_of_plasmon_and_onset": "along c", "lowest_plasmon_eV": 13.34, "interband_onset_eV": null, "reflectance_percent": {"450 nm": 37, "550 nm": 46, "633 nm": 51, "650 nm": 52}, "permittivity_at_633_nm": {"ε1": -2.1, "ε2": 11}, "interband_ε2": {"0.5 eV": 40, "0.75 eV": 45, "1 eV": 25, "1.25 eV": 17, "1.5 eV": 13, "2 eV": 10, "3 eV": 8.7, "5 eV": 8.5}, "plasmonic_quality_−ε1/ε2_at_633_nm": 0.2, "colour_CIELAB": {"L*": 74, "a*": 1, "b*": 10, "C*": 10}, "sunlight_absorbed_by_an_opaque_piece_percent": 45, "daylight_through_a_10_nm_film_percent": 44, "width_of_hyperbolic_range_eV": 0.0, "absorption_of_a_small_sphere_in_water_um2_per_um3": {"400 to 700 nm": 22, "700 to 1350 nm": 7.1}, "mean_interband_ε2_from_800_to_2500_nm": 28}, "ground_state": {"method": "r²SCAN", "program": "dft", "energy_above_hull_meV_per_atom": 66, "magnetic_order": "none"}, "notes_on_the_results": {"notes": ["The free electrons' plasma energy is 4.47 eV (4.6 along a, 2.7 along b and 5.6 along c). The plasmon is given for light polarised along c, where the crystal conducts best. That polarisation's ε₁ first rises through zero at 3.41 eV, but with an ε₂ of 7.0 that is too damped to count as a plasmon. The lowest zero that is sharp, or has little loss, is the plasmon at 13.34 eV.", "Up to 8 eV, the mean ε₂ of the transitions between bands has a local peak of 47 at 0.6 eV. For light polarised along c, the ε₂ of the transitions between bands is already over 1 at 0.3 eV, the lowest energy that is looked at, so no onset is given. A clear window, in which it stays under 1 just above the plasmon, is looked for only where the plasmon lies under 5 eV.", "At 633 nm, by axis, ε is −2.3 + 6.8i along a, 7.8 + 12i along b and −12 + 13i along c. Depending on the polarisation, it reflects 45% along a, 40% along b and 69% along c, a contrast of 30 points by the unrounded values.", "The absorption of a small sphere of it in water has no strong, clear peak between 0.5 and 5 eV, but rises to 50 μm² per μm³ by 5 eV. The sphere's plasmon needs ε₁ near −3.5 and a small ε₂.", "From 0.68 eV to 3.41 eV, ε₁ is negative for one polarisation and positive for another, and that is the widest of several such stretches. But to count as hyperbolic it has to be larger in size than ε₂ in both, and no such range is 0.05 eV wide. Within that stretch it comes nearest at 1.44 eV, where ε is −7.2 + 9.0i along a, 9.2 + 12i along b and −25 + 20i along c."]}, "run_times": {"this_property": ["r²SCAN single point with independent-particle optics (8 atoms, 336 k-points, 168-point k-mesh for the optics, 130 bands, k·p interpolation between the k-points): 92 s on 4 vCPUs (AMD EPYC)."]}}